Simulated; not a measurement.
{"formula": "Sc2HfN3", "space_group": "P-3m1", "property": "relaxed structure and formation energy", "method": {"name": "r²SCAN", "program": "dft", "known_error": "On compounds other than oxides and halides in our tests, it missed measured formation enthalpies by 0.06 eV per atom and volumes by 1.6% on average. Its competing phases and elements may have used one too. Put on one zero, their energies agreed within 0.13 meV per atom in nine of ten, but about one magnetic run in fifty ended in another state."}, "notes": ["A learned potential took the relaxation's first steps, and DFT finished it. No distortion of lower symmetry was looked for, except any that an order of spins or orbitals brings, so the crystal may be unstable against one.", "The values with spin–orbit coupling rest on a further run, with no atom moved. All the others leave it out.", "The hull is built from a list of measured and predicted phases of these elements, in the same method. Most of those were relaxed by a learned potential and then loosely by DFT, which in a few left the potential's cell as it was.", "In our tests the cohesive energies of 22 transition metals missed by 0.4 eV per atom on average, and a compound carries its elements' errors in proportion.", "The states at the Fermi level are averaged over about 0.1 eV.", "A label such as N1 counts that element's sites, in the structure's order.", "The formation energy is relative to hcp Sc (ferromagnetic in r²SCAN, unlike the real metal; the moments lower it by about 40 meV per atom), hcp Hf and N₂ molecules.", "Our list of phases has no other structure of this formula, so none was compared."], "values": {"formation_energy_eV_per_atom": -2.15, "energy_above_hull_meV_per_atom": 13, "cohesive_energy_eV_per_atom": 6.95, "band_gap_eV": 0.0, "states_at_fermi_level_per_eV_per_atom": 0.17, "unenhanced_sommerfeld_coefficient_mJ_per_K2_per_mol_of_atoms": 0.41, "density_g_per_cm3": 7.52, "volume_Å3_per_atom": 11.43, "magnetic_order": "none", "formation_energy_with_spin_orbit_eV_per_atom": -2.149, "band_gap_with_spin_orbit_eV": 0.0, "states_at_fermi_level_with_spin_orbit_per_eV_per_atom": 0.17, "dimensions_of_bonding": 3, "is_polar": false, "nearest_neighbours_Å": {"Hf–N": 2.24, "Sc–N": 2.24}, "neighbours": {"Sc": "6 N (3 at 2.24 and 3 at 2.29 Å), 9 Sc (3 at 3.14 and 6 at 3.19 Å) and 3 Hf at 3.21 Å [ScN₆ octahedron]", "Hf": "6 N at 2.24 Å, 6 Hf at 3.19 Å and 6 Sc at 3.21 Å [HfN₆ octahedron]", "N1": "6 Sc at 2.24 Å", "N2": "3 Hf at 2.24 Å and 3 Sc at 2.29 Å"}, "lowest_mixture_of_other_formulas": [{"formula": "Sc5Hf3N8", "space_group": "R-3m", "share_of_atoms": 0.667, "formation_energy_eV_per_atom": -2.153, "structure_is_from": "Alexandria"}, {"formula": "Sc3HfN4", "space_group": "Cmmm", "share_of_atoms": 0.333, "formation_energy_eV_per_atom": -2.183, "structure_is_from": "Alexandria"}], "energy_above_that_mixture_meV_per_atom": 13}, "structure": {"cell": {"a": 3.185, "c": 7.808}, "sites": [["Sc", "2d", "1/3", "2/3", 0.3373], ["Hf", "1a", 0, 0, 0], ["N", "1b", 0, 0, 0.5], ["N", "2d", "1/3", "2/3", 0.8372]], "relaxed_in": "r²SCAN", "before_relaxation": {"source": "a calculated one from the Open Quantum Materials Database", "space_group": "P-3m1", "cell": {"a": 3.184, "c": 7.805}, "sites": [["Sc", "2d", "1/3", "2/3", 0.3373], ["Hf", "1a", 0, 0, 0], ["N", "1b", 0, 0, 0.5], ["N", "2d", "1/3", "2/3", 0.8376]]}}, "notes_on_the_results": {"notes": ["The relaxed crystal is itself among the listed phases, one from OQMD.", "No lower state came from starting with parallel spins."]}, "run_times": {"relaxation_and_ground_state": ["The learned potential PET-MAD, first guess at the structure, which DFT may not use (6 atoms): 13 s on 4 vCPUs (Intel Xeon).", "r²SCAN single point, 3 runs (6 atoms): from 5 s (144 k-points, spin-polarised) to 11 s (605 k-points, spin-polarised, light settings) on 4 vCPUs (Intel Xeon 6975P-C), summing to 21 s.", "r²SCAN single point, 2 runs (6 atoms): 3 s (605 k-points, spin-polarised, light settings) and 4 s (1,701 k-points) on 16 vCPUs (AMD EPYC).", "r²SCAN relaxation (6 atoms, 576 k-points, 5 steps): 7 s on 4 vCPUs (AMD EPYC).", "r²SCAN single point with band energies (6 atoms, 576 k-points, bands at 323 k-points): 9 s on 4 vCPUs (Intel Xeon 6975P-C).", "r²SCAN single point with density of states (6 atoms, 243 k-points, 1,944-point k-mesh for the density of states): 6 s on 4 vCPUs (Intel Xeon 6975P-C).", "r²SCAN+SOC single point with density of states (6 atoms, 243 k-points, 1,944-point k-mesh for the density of states): 14 s on 4 vCPUs (Intel Xeon 6975P-C).", "Together these used 6.5 vCPU-minutes."]}}